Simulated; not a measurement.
{"property": "capture of carriers at a defect's level", "host": "β-Ga₂O₃", "formula": "Ga2O3", "space_group": "C2/m", "defect": "As on a site of O", "symbol": "As_O", "level": "(+5/+4)", "lies_on": "site 2 of O's 3 kinds (4 Ga at a mean 2.01 Å in the crystal)", "series": ["Capture at the levels of As_O in β-Ga₂O₃", "Capture at the (+5/+4) level of As_O in β-Ga₂O₃, alone and with a neighbouring defect", "Capture at the (+5/+4) level of defects on a site of O in β-Ga₂O₃", "Capture at the (+5/+4) level of As on an anion's site, in several hosts"], "method": "Every value is calculated by DFT, and not measured, in our plane-wave PAW DFT code. Each is under its method's name: the screened hybrid HSE06; DD-r²SCAN, which is r²SCAN with a share of 1/ε∞ = 0.265 of unscreened exact exchange; the middle-range hybrid HISS; or plain r²SCAN, whose gap is too narrow. The cell has 170 sites, on r²SCAN's lattice, with one mean-value k-point and smooth cutoffs centred on 510 eV (HSE06 and HISS) and 540 eV (DD-r²SCAN and r²SCAN). Each charge's start came from a search of many sites, shapes and spins in r²SCAN and HSE06. HSE06 relaxed those starts. To find two states that a downhill path joins, one charge's structure is then given the other charge and relaxed. Each method relaxed both states at those spins, and followed each along the line through the minima, with closed shells kept unpolarised. Lower electronic states were searched for at both minima's structures, and not at the other points. The points take a looser SCF tolerance than the default, which moved a test's energy by under 0.2 meV. Where the carrier leaves its orbital on the defect, the difference of the two curves is extended as a straight line. Levels have Kumagai and Oba's correction (Phys. Rev. B 89, 195205), and count from that method's own band edges. The ions beyond the cell are added, as a second vibration that a point charge displaces, to the relaxation energies, Huang–Rhys factors, light, barriers and cross-sections. Cross-sections follow Alkauskas, Yan and Van de Walle (Phys. Rev. B 90, 075202), on each method's anharmonic curves. All take HSE06's electron–phonon coupling with the bands within 26 meV of the edge, uncorrected for the cell's charge, and a point charge's Sommerfeld factor at HSE06's harmonic mean mass. That analysis is by our own code. There is no spin–orbit coupling, dispersion term, vibrational entropy or narrowing of the gap by vibrations.", "lab_check": {"result": "This kind missed most of the marks that were set before it was compared with measurements. Only its levels passed. The figures are HSE06's, mostly for Si, Ge and GaN, and no gate oxide or silicon nitride was checked.", "levels": "Passed in HSE06 and DD-r²SCAN, and missed in the other two. 55 of 57 were found, and missed by 0.13 eV on average (10% of the gap), and by up to 0.67. DD-r²SCAN's missed by 0.13, HISS's by 0.18 and r²SCAN's by 0.28. Differences within a host missed by 0.14 eV, which is 90% of their mean size, though those over 0.2 eV had the right sign in 93% of pairs. The only three in oxides (Ga₂O₃ and ZnO) were all about 0.4 eV too shallow (34 to 71% of their depth). HSE06's gaps of GaN and AlN are 8% too narrow, and the other hybrids' 5 to 16% too wide. Oxides' gaps may be further off.", "relaxation_energies": "Missed. 20 were too large by 0.17 eV on average (53% of the measured mean), as an offset and not a factor, and the other hybrids' were larger still. In GaN about 0.07 eV of that comes from how the measured ones are defined. Changes within a host were good to 28%, and those over 0.1 eV had the right sign in 96% of pairs. Ten phonon energies were 37% too low, largely as they leave out the ions beyond the cell.", "light": "Missed. All 16 energies were too low, by 0.45 eV on average (17%; DD-r²SCAN's missed by 12% and HISS's by 11%) and by up to 1.3 in ZnO, though changes over 0.2 eV within a host all had the right sign. Ten widths in GaN were within 11% on average, but their order was unreliable.", "cross_sections": "Missed badly. 30 of 44 got a value. The 16 that release under three times their relaxation energy were off by a median factor of 10, and by up to 10⁵. The other 14 were off by a median factor of about 6,000, and by up to 10¹⁰ or more, nearly all too low, as were all 7 at attractive centres.", "barriers": "Missed. The cross-sections' own had a value for only 11, which missed by 0.02 eV on average, or as much as their size. Of the 16 classical barriers on the curves, 8 were under 0.1 eV, and the rest were 0.12 to 2.3 eV. So a high barrier or a small cross-section here doesn't show that the real capture is slow."}, "known_error": "A random sample, of 69 levels of 25 defects, was repeated in HSE06 in a cell about twice as large, at one k-point. In gaps over 2 eV the levels moved by 0.3% of the gap on average, the relaxation energies by 1.5% of their mean and the barriers by 5% of theirs. In narrower gaps those were 1.3%, 7% and 27%, the last mostly in a few cases. Cross-sections typically moved under twofold, but at worst by over 10⁵ (in Ge). By the later, fuller set of those repeats, about one in nine distances between the minima, and one in seven Huang–Rhys factors, moved by 10% or more. Searching 26 crossings in all coordinates changed their barriers by about 20% of their mean, and lowered 5 by over 0.1 eV. In a small cell, VASP's HSE06 repeated 172 sums of the two relaxation energies to 0.3% of their mean in the wider gaps, and to 0.5% in the narrower. In one more it ended in another electronic state, and was 55% higher. A barrier that rests on an extended curve is rough. Searching 47 defects again, with three times the random moves, found a state that was over 0.1 eV lower at 5 of their 154 stable charges (3%), all in oxides.", "definitions": "Q is the mass-weighted distance along the straight line from the higher charge's minimum (x = 0) to the lower's (x = 1). A charge's relaxation energy is its energy at the other's structure above its own minimum. Its phonon energy is from the cell's curvature along Q about that minimum, and its Huang–Rhys factor counts the phonons in its relaxation. A barrier on the curves is the least classical energy at which the two states meet, with the carrier at its band's edge. Tunnelling or a crossing off the line can make a real activation energy far lower, and a repulsive centre's field adds to it. Marcus's is (released − λ)²/4λ, for the mean relaxation energy λ, where the two are within twofold. A capture is inverted if it releases more than the final charge's relaxation energy. Light's energies are vertical ones, between the level and that band's edge. They're given where they lie in the gap and both charges keep the carrier on the defect, and don't show that it glows. A width is at half height, for a Gaussian. It takes one vibration along the line for all those in the cell, and so is narrower than they would give wherever soft and stiff ones both take part. A cross-section is for direct capture by many phonons alone, into one final structure, and is the coefficient over √(3kT/m), with the density-of-states mass. It leaves out capture through excited or hydrogen-like states, other vibrations, Auger capture and light, so a real one can be far larger. The carrier is taken to be in its band, though many oxides trap holes by themselves. A host's atom between the sites, with an empty site beside it, has sometimes just swung aside by about 1 Å, with its bonds whole. A small v is a vacancy.", "notes_with_values_in_HSE06_unless_they_name_another_method": ["In this host HSE06 traps a hole with no defect, about 0.24 eV from its band's edge. So a defect binds one only by as much as its level is deeper than that.", "Some of these results are doubtful; see the notes after them."], "band_gap_eV": {"HSE06": 4.21, "DD-r²SCAN": 5.54, "HISS": 5.39, "r²SCAN": 3.02}, "level_above_valence_band_eV": {"HSE06": 2.43, "DD-r²SCAN": 3.08, "HISS": 3.08, "r²SCAN": 1.48}, "distance_between_the_minima_u½Å": {"HSE06": 3.89, "DD-r²SCAN": 4.04, "HISS": 4.06, "r²SCAN": 3.89}, "longest_move_of_an_atom_Å": {"HSE06": 0.27, "DD-r²SCAN": 0.3, "HISS": 0.32, "r²SCAN": 0.26}, "part_of_each_relaxation_energy_from_ions_beyond_the_cell_eV": 0.3, "states": [{"charge": 5, "net_spin_μB": 0, "structure_in_HSE06": "One Ga lies between the sites, with 4 O at 1.77 to 1.97 Å. One As lies between the sites, with 3 O at 1.76 to 1.82 Å. One Ga lies between the sites, with 4 O at 1.81 to 1.96 Å and 1 Ga at 2.59 Å. A 4-fold site of Ga is empty, 4.39 Å from the Ga, 1.77 Å from the As and 1.26 Å from the Ga. A 6-fold site of Ga is empty, 1.23 Å from the Ga, 1.70 Å from the As and 4.49 Å from the Ga. A 4-fold site of O is empty, 2.81 Å from the Ga, 1.60 Å from the As and 3.11 Å from the Ga.", "relaxation_energy_eV": {"HSE06": 1.95, "DD-r²SCAN": 2.13, "HISS": 2.21, "r²SCAN": 1.77}, "phonon_energy_meV": {"HSE06": 40, "DD-r²SCAN": 43, "HISS": 45, "r²SCAN": 38}, "Huang_Rhys_factor": {"HSE06": 45.0, "DD-r²SCAN": 46.0, "HISS": 47.0, "r²SCAN": 42.0}}, {"charge": 4, "net_spin_μB": 1, "structure_in_HSE06": "One Ga lies between the sites, with 4 O at 1.80 to 2.05 Å and 1 As at 2.54 Å. One As lies between the sites, with 2 O at 1.77 Å and 1 Ga at 2.54 Å. One Ga lies between the sites, with 4 O at 1.80 to 2.01 Å. A 4-fold site of Ga is empty, 4.25 Å from the Ga, 1.94 Å from the As and 1.10 Å from the Ga. A 6-fold site of Ga is empty, 1.14 Å from the Ga, 1.44 Å from the As and 4.33 Å from the Ga. A 4-fold site of O is empty, 2.67 Å from the Ga, 1.47 Å from the As and 2.95 Å from the Ga.", "relaxation_is_a_rough_one_from_an_extended_curve_in": "HSE06, DD-r²SCAN, HISS and r²SCAN", "relaxation_energy_eV": {"HSE06": 1.74, "DD-r²SCAN": 1.86, "HISS": 1.97, "r²SCAN": 1.58}, "phonon_energy_meV": {"HSE06": 30, "DD-r²SCAN": 31, "HISS": 31, "r²SCAN": 29}, "Huang_Rhys_factor": {"HSE06": 52.0, "DD-r²SCAN": 55.0, "HISS": 57.0, "r²SCAN": 48.0}}], "electron_capture": {"reaction": "As_O(+5) + e⁻ → As_O(+4)", "centre": "attractive", "energy_released_eV": {"HSE06": 1.78, "DD-r²SCAN": 2.46, "HISS": 2.31, "r²SCAN": 1.54}, "barrier_rests_on_an_extended_curve_in": "HSE06, DD-r²SCAN, HISS and r²SCAN", "barrier_on_the_curves_eV": {"HSE06": 0.0, "DD-r²SCAN": 0.09, "HISS": 0.02, "r²SCAN": 0.0}, "Marcus's_barrier_eV": {"HSE06": 0.0, "DD-r²SCAN": 0.03, "HISS": 0.01, "r²SCAN": 0.0}, "absorbed_light_that_frees_the_carrier_eV": {"HSE06": 3.73, "DD-r²SCAN": 4.59, "HISS": 4.52}, "doubts_on_the_cross_section": "A value over 1.6e-13 cm² passes what s-wave scattering allows at 300 K, so it only shows that the capture is very fast.", "direct_multiphonon_cross_section_at_300_K_cm²": {"HSE06": 4.3e-13, "DD-r²SCAN": 5.5e-14, "HISS": 2.4e-13, "r²SCAN": 4.5e-13}, "its_range_among_the_hybrids_in_decades": 0.9, "in_HSE06": {"coupling_eV_per_u½Å": 0.026, "coupling_taken_at": "As_O(+4)", "Sommerfeld_factor_at_300_K": 38.0, "coefficient_at_300_K_cm³_per_s": 9.6e-06, "cross_section_cm²": {"150 K": 9.5e-13, "450 K": 2.5e-13}, "its_activation_energy_near_300_K_eV": -0.03}}, "hole_capture": {"reaction": "As_O(+4) + h⁺ → As_O(+5)", "centre": "repulsive", "energy_released_eV": {"HSE06": 2.43, "DD-r²SCAN": 3.08, "HISS": 3.08, "r²SCAN": 1.48}, "barrier_on_the_curves_eV": {"HSE06": 0.04, "r²SCAN": 0.02}, "Marcus's_barrier_eV": {"HSE06": 0.05, "DD-r²SCAN": 0.15, "HISS": 0.12, "r²SCAN": 0.01}, "emitted_light_eV": {"HSE06": 0.47, "DD-r²SCAN": 0.95, "HISS": 0.87}, "its_width_at_0_K_eV": {"DD-r²SCAN": 0.58, "HISS": 0.58}, "doubts_on_the_cross_section": "In HSE06 the curves cross close to the minimum at which the coupling was taken, where a coupling that is linear in the move vanishes, so the cross-section may be off tenfold or more, mostly by being too small. A point charge overstates the repulsion of so heavy or weakly screened a carrier.", "direct_multiphonon_cross_section_at_300_K_cm²": {"HSE06": "under 1e-24", "DD-r²SCAN": "under 1e-24", "HISS": "under 1e-24"}, "in_HSE06": {"coupling_eV_per_u½Å": 0.011, "coupling_taken_at": "As_O(+4)", "Sommerfeld_factor_at_300_K": 2.2e-15}}, "agreement_between_methods": {"the_level_lies": {"in the gap's upper half": "HSE06, DD-r²SCAN and HISS", "in the gap's lower half": "r²SCAN"}, "the_lower_barrier_on_the_curves_is": {"neither, within 0.05 eV or both too high": "HSE06 and r²SCAN", "the electron's": "DD-r²SCAN and HISS"}, "the_electron's_capture_is": {"inverted": "HSE06, DD-r²SCAN and HISS", "not inverted": "r²SCAN"}, "the_hole's_capture_is": {"inverted": "HSE06, DD-r²SCAN and HISS", "not inverted": "r²SCAN"}, "range_of_λ_among_the_hybrids_as_percent_of_its_mean": 13}, "atoms_in_HSE06": {"orbital_that_takes_the_carrier": "By Löwdin's projections at x = 0.5 and one k-point, which can make like atoms differ, it has 37% on As1 (mostly p), 14% on Ga2 (mostly p), 11% on O1 (mostly p), 6% on O2 (mostly p) and 6% on O3 (mostly p), and 2% on the half of the atoms that is furthest from the defect.", "bonds_and_near_distances_that_change_most_Å_from_+5_to_+4": ["As1–O1 1.824 → 2.356", "Ga2–As1 2.919 → 2.540", "Ga6–O1 2.238 → 2.002", "Ga5–O1 2.204 → 1.990", "Ga1–Ga4 2.594 → 2.703", "Ga2–O10 1.969 → 2.055"], "columns": "atom | place at x = 0, in Å from the defect's middle | move to x = 1, in Å | moments at x = 0 and 1, in μB | Bader charges likewise", "nearest_atoms": ["As1 | 0.19 0.01 0.65 | 0.18 -0.01 -0.19 | 0.00 0.39 | 1.80 1.28", "Ga1 | -2.65 -0.01 1.06 | 0.14 0.01 -0.07 | 0.00 0.02 | 1.98 1.95", "Ga2 | 2.58 0.00 -1.03 | -0.15 0.01 -0.01 | 0.00 0.14 | 1.94 1.82", "O1 | -1.01 0.00 2.02 | -0.15 0.01 0.22 | 0.00 0.10 | -1.30 -1.29", "O2 | 1.20 -1.35 1.12 | -0.02 -0.07 0.02 | 0.00 0.07 | -1.29 -1.27", "O3 | 1.18 1.39 1.13 | -0.02 0.06 0.01 | 0.00 0.07 | -1.29 -1.27", "O4 | 3.71 0.01 0.33 | -0.04 0.00 -0.06 | 0.00 0.02 | -1.31 -1.32", "O5 | -2.59 1.51 0.07 | 0.01 0.04 -0.01 | 0.00 0.01 | -1.33 -1.33", "O6 | -2.61 -1.52 0.06 | 0.02 -0.02 0.00 | 0.00 0.01 | -1.33 -1.33", "O7 | 1.86 -1.56 -1.67 | 0.02 -0.07 -0.07 | 0.00 0.05 | -1.32 -1.33", "O8 | 1.84 1.55 -1.67 | 0.02 0.08 -0.07 | 0.00 0.05 | -1.32 -1.33", "O9 | -4.61 -0.01 0.99 | 0.09 0.01 0.00 | 0.00 0.00 | -1.33 -1.34", "O10 | 3.93 0.00 -2.47 | -0.01 0.00 0.01 | 0.00 0.00 | -1.35 -1.35", "Ga3 | -0.09 -1.67 -2.42 | 0.03 -0.01 -0.02 | 0.00 0.00 | 2.02 2.02", "Ga4 | -4.52 0.00 2.86 | 0.06 0.00 0.00 | 0.00 0.00 | 1.97 1.97", "Ga5 | -1.44 -1.59 3.48 | -0.02 0.05 -0.03 | 0.00 0.00 | 2.05 2.06", "Ga6 | -1.44 1.62 3.50 | -0.01 -0.06 -0.04 | 0.00 0.00 | 2.05 2.06"]}, "curves_in_HSE06": {"columns": "x | Q in u½Å | the cell's energy in eV above its own minimum, of As_O(+5) | of As_O(+4). Brackets mark a point that the curve leaves out, as one charge's electrons are changing their state there or before it, and a dash one that wasn't obtained.", "points": ["-0.69 | -2.70 | 2.672 | (3.710)", "-0.55 | -2.16 | 1.460 | (2.499)", "-0.40 | -1.55 | 0.645 | (1.681)", "-0.25 | -0.98 | 0.224 | (1.252)", "0.00 | 0.00 | 0.000 | (0.966)", "0.25 | 0.97 | 0.149 | (0.745)", "0.50 | 1.95 | 0.516 | 0.369", "0.75 | 2.92 | 1.028 | 0.097", "1.00 | 3.89 | 1.656 | 0.000", "1.30 | 5.07 | 2.573 | 0.155", "1.59 | 6.20 | 3.622 | 0.621", "1.87 | 7.28 | 4.854 | 1.429", "2.14 | 8.34 | (6.315) | 2.637"]}, "host_crystal": {"primitive_cell_Å": ["0.0000 3.0398 0.0000", "-1.3888 0.0000 5.6410", "6.1283 -1.5199 0.0022"], "supercell_matrix": [[-2, -2, -1], [-4, 1, 0], [1, -1, -2]], "nearest_image_Å": 12.6, "means_over_directions_in_r²SCAN": {"optical_permittivity": 3.78, "static_permittivity": 11.0, "mean_longitudinal_optical_phonon_meV": 80}, "masses_of_one_band_and_valley_in_HSE06": {"electron": {"density_of_states": 0.27, "harmonic_mean": 0.27}, "hole": {"density_of_states": 3.7, "harmonic_mean": 3.6}}}, "notes_on_the_results": {"notes_with_values_in_HSE06_unless_they_name_another_method": ["In As_O(+5), As has left its site.", "The search for starts, in HSE06 or r²SCAN, met a state a little under its own lowest As_O(+5), at this charge or another, in which the host had rearranged further or another defect had formed. That state wasn't taken as a start.", "In As_O(+4), As has left its site.", "As_O(+4) is never the lowest charge (a negative U), by at least 0.31 eV: +5 and +3 are equal at 2.12 eV from the valence band's edge.", "In HSE06, DD-r²SCAN, HISS and r²SCAN the charge correction of As_O(+5) is large or fits poorly, so the level is less sure.", "In HSE06, DD-r²SCAN, HISS and r²SCAN the charge correction of As_O(+4) is large or fits poorly, so the level is less sure.", "In HSE06 the carrier changes its orbital on the defect between the minima. The curves keep to one orbital, so barriers beyond that change are less sure."]}, "run_times": ["HSE06 relaxation and search for lower electronic states in our DFT code, 3 runs (170 atoms): 19 to 29 s each on one H200.", "HSE06 in our DFT code: both charges' relaxations, the points of both curves, and the searches for lower electronic states (170 atoms): 167 s on one H200.", "HSE06 relaxation of the perfect supercell, and band edges in the primitive cell, in our DFT code (170 atoms): 19 s on one H200.", "HSE06 electron–phonon couplings with the band edges in our DFT code (170 atoms): 102 s on one H200.", "DD-r²SCAN in our DFT code: both charges' relaxations, the points of both curves, and the searches for lower electronic states (170 atoms): 227 s on one H200.", "DD-r²SCAN relaxation of the perfect supercell, and band edges in the primitive cell, in our DFT code (170 atoms): 17 s on one H200.", "HISS in our DFT code: both charges' relaxations, the points of both curves, and the searches for lower electronic states (170 atoms): 260 s on one H100.", "HISS relaxation of the perfect supercell, and band edges in the primitive cell, in our DFT code (170 atoms): 51 s on one H200.", "r²SCAN in our DFT code: both charges' relaxations, the points of both curves, and the searches for lower electronic states (170 atoms): 1,183 s on 32 vCPUs (Intel Xeon).", "r²SCAN relaxation of the perfect supercell, and band edges in the primitive cell, in our DFT code (170 atoms): 20 s on 32 vCPUs (AMD EPYC)."]}